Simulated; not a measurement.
{"formula": "AlC3N3Cl6", "space_group": "P-1", "property": "Bader charges", "method": {"name": "r²SCAN+rVV10, with Bader's analysis of the density", "program": "our DFT code", "known_error": "In our tests on over 100 crystals, our DFT code's and VASP's mean charges of an element differed by 0.01 e in the median, and by about 0.3 e at most, in perchlorates, where our DFT code's match a calculation with all the electrons."}, "notes": ["Sites are numbered by element in the order of the structure's list, and are given only where an element's atoms differ by 0.05 e or more.", "A Bader charge is not an oxidation state: in a salt it's usually smaller, and in an alloy it also counts how the atoms share the space.", "Our own script averages the atoms' charges, and gives any maximum of the density on a bond between two like atoms of a non-metal or metalloid to those atoms.", "The remaining notes are on the crystal's structure and ground state.", "In a crystal of molecules, the gap in r²SCAN+rVV10 was typically 35 to 45% narrower than by G₀W₀ in our tests."], "values": {"mean_charges_e": {"Al": 2.47, "C": 1.34, "N": -1.29, "Cl": -0.44}, "charges_of_unlike_sites_e": {"N1": -1.4, "N2": -1.23, "N3": -1.23, "N4": -1.23, "N5": -1.24, "N6": -1.39, "Cl1": -0.06, "Cl2": -0.82, "Cl3": -0.06, "Cl4": -0.82, "Cl5": -0.05, "Cl6": -0.82, "Cl7": -0.82, "Cl8": -0.07, "Cl9": -0.81, "Cl10": -0.06, "Cl11": -0.81, "Cl12": -0.08}, "mean_basin_volumes_Å3": {"Al": 4.5, "C": 5.6, "N": 14.3, "Cl": 31.8}}, "structure": {"cell": {"a": 7.207, "b": 9.471, "c": 16.047, "alpha": 72.39, "beta": 89.69, "gamma": 86.88}, "sites": [["Al", "2i", 0.0494, 0.1693, 0.0883], ["Al", "2i", 0.4441, 0.8334, 0.6482], ["C", "2i", 0.0052, 0.2957, 0.894], ["C", "2i", 0.2376, 0.3296, 0.5618], ["C", "2i", 0.2384, 0.3048, 0.428], ["C", "2i", 0.2646, 0.6788, 0.177], ["C", "2i", 0.2664, 0.6989, 0.0354], ["C", "2i", 0.4917, 0.7034, 0.4992], ["N", "2i", 0.0807, 0.7347, 0.0274], ["N", "2i", 0.0809, 0.6795, 0.1814], ["N", "2i", 0.1408, 0.3346, 0.4906], ["N", "2i", 0.3633, 0.6728, 0.108], ["N", "2i", 0.4219, 0.3261, 0.5663], ["N", "2i", 0.4238, 0.2671, 0.433], ["Cl", "2i", 0.119, 0.3348, 0.6518], ["Cl", "2i", 0.1337, 0.971, 0.8258], ["Cl", "2i", 0.1263, 0.32, 0.3336], ["Cl", "2i", 0.13, 0.3583, 0.1215], ["Cl", "2i", 0.2368, 0.3107, 0.892], ["Cl", "2i", 0.2232, 0.9753, 0.5756], ["Cl", "2i", 0.2763, 0.031, 0.0677], ["Cl", "2i", 0.258, 0.6954, 0.5007], ["Cl", "2i", 0.3582, 0.6457, 0.7468], ["Cl", "2i", 0.3784, 0.6805, 0.9465], ["Cl", "2i", 0.3684, 0.0285, 0.3178], ["Cl", "2i", 0.3816, 0.6791, 0.2681]], "relaxed_in": "r²SCAN+rVV10", "starting_structure": "a calculated one from the Materials Project"}, "ground_state": {"method": "r²SCAN+rVV10", "program": "our DFT code", "energy_above_hull_meV_per_atom": 78, "magnetic_order": "none"}, "run_times": {"this_property": ["Our DFT code, r²SCAN+rVV10 single point with Bader charges (52 atoms, 48 k-points): 90 s on 16 vCPUs (Intel Xeon)."]}}